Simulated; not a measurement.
{"formula": "SrPt2In5", "space_group": "Immm", "property": "Bader charges", "method": {"name": "r²SCAN, with Bader's analysis of the density", "program": "our DFT code", "known_error": "In our tests on over 100 crystals, our DFT code's and VASP's mean charges of an element differed by 0.01 e in the median, and by about 0.3 e at most, in perchlorates, where our DFT code's match a calculation with all the electrons."}, "notes": ["A Bader charge is not an oxidation state: in a salt it's usually smaller, and in an alloy it also counts how the atoms share the space.", "Our own script averages the atoms' charges, and gives any maximum of the density on a bond between two like atoms of a non-metal or metalloid to those atoms.", "Electrons between the atoms, as in an electride, count as an atom's unless the density has a maximum there.", "The values leave out spin–orbit coupling."], "structure": {"cell": {"a": 4.359, "b": 8.067, "c": 10.746}, "sites": [["Sr", "2a", 0, 0, 0], ["Pt", "4j", 0.5, 0, 0.255], ["In", "2d", 0.5, 0, 0.5], ["In", "8l", 0, 0.1948, 0.3469]], "relaxed_in": "r²SCAN", "starting_structure": "a calculated one from the Alexandria database"}, "values": {"mean_charges_e": {"Sr": 1.45, "Pt": -1.43, "In": 0.28}, "mean_basin_volumes_Å3": {"Sr": 21.0, "Pt": 27.5, "In": 22.6}}, "ground_state": {"method": "r²SCAN", "program": "our DFT code", "energy_above_hull_meV_per_atom": 24, "magnetic_order": "none"}, "run_times": {"this_property": ["Our DFT code, r²SCAN single point with Bader charges (8 atoms, 540 k-points): 35 s on 4 vCPUs (AMD EPYC)."]}}